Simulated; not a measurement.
{"formula": "SrHfP2", "space_group": "R-3m", "property": "relaxed structure and formation energy", "method": {"name": "r²SCAN", "program": "dft", "known_error": "On compounds other than oxides and halides in our tests, it missed measured formation enthalpies by 0.06 eV per atom and volumes by 1.6% on average. Its competing phases and elements may have used any of our builds. Put on one zero, their energies agreed within 0.13 meV per atom in nine of ten, but about one magnetic run in fifty ended in another state."}, "notes": ["A learned potential took the relaxation's first steps, and DFT finished it. No distortion of lower symmetry was looked for, except any that an order of spins or orbitals brings, so the crystal may be unstable against one.", "The values with spin–orbit coupling rest on a further run, with no atom moved. All the others leave it out.", "The hull is built from a list of measured and predicted phases of these elements, in the same method. Most of those were relaxed by a learned potential and then loosely by DFT, which in a few left the potential's cell as it was.", "In our tests the cohesive energies of 22 transition metals missed by 0.4 eV per atom on average, and a compound carries its elements' errors in proportion.", "The states at the Fermi level are averaged over about 0.1 eV.", "The formation energy is relative to fcc Sr (ferromagnetic in r²SCAN, unlike the real metal; the moments lower that metal by about 8 meV per Sr atom), hcp Hf and black P (measured enthalpies usually start from red P or else from white P, which lies higher).", "Our list of phases has no other structure of this formula, so none was compared."], "structure": {"cell": {"a": 3.909, "c": 20.612}, "sites": [["Sr", "3a", 0, 0, 0], ["Hf", "3b", 0, 0, 0.5], ["P", "6c", 0, 0, 0.236]], "relaxed_in": "r²SCAN", "before_relaxation": {"source": "a calculated one, made by putting other elements into a structure from the Materials Project or the Crystallography Open Database and relaxing it with the learned potential PET-OMat", "space_group": "R-3m", "cell": {"a": 3.909, "c": 20.673}, "sites": [["Sr", "3a", 0, 0, 0], ["Hf", "3b", 0, 0, 0.5], ["P", "6c", 0, 0, 0.2358]]}}, "values": {"formation_energy_eV_per_atom": -1.401, "energy_above_hull_meV_per_atom": 0, "cohesive_energy_eV_per_atom": 5.13, "band_gap_eV": 0.0, "states_at_fermi_level_per_eV_per_atom": 0.09, "unenhanced_sommerfeld_coefficient_mJ_per_K2_per_mol_of_atoms": 0.22, "density_g_per_cm3": 5.99, "volume_Å3_per_atom": 22.73, "magnetic_order": "none", "formation_energy_with_spin_orbit_eV_per_atom": -1.399, "band_gap_with_spin_orbit_eV": 0.0, "states_at_fermi_level_with_spin_orbit_per_eV_per_atom": 0.09, "dimensions_of_bonding": 3, "is_polar": false, "nearest_neighbours_Å": {"Hf–P": 2.67, "Sr–P": 3.02}, "neighbours": {"Sr": "6 P at 3.02 Å [SrP₆ octahedron, angles 81 to 99°]", "Hf": "6 P at 2.67 Å [HfP₆ octahedron, angles 86 to 94°]", "P": "3 Hf at 2.67 Å and 3 Sr at 3.02 Å"}, "shortest_distances_of_other_pairs_Å": {"Sr–Sr": 3.91, "Hf–Hf": 3.91}, "lowest_mixture_of_other_formulas": [{"formula": "HfP", "space_group": "P6_3/mmc", "share_of_atoms": 0.5, "formation_energy_eV_per_atom": -1.437, "structure_is_from": "the Materials Project"}, {"formula": "SrP", "space_group": "P-62m", "share_of_atoms": 0.5, "formation_energy_eV_per_atom": -1.251, "structure_is_from": "the Materials Project"}], "energy_above_that_mixture_meV_per_atom": -57}, "notes_on_the_results": {"notes": ["Through its 6 P, Sr shares edges with 6 Sr and 6 Hf, and corners with 6 Hf. Through its 6 P, Hf shares edges with 6 Sr and 6 Hf, and corners with 6 Sr.", "The relaxed crystal is itself among the listed phases, one from Alexandria.", "No moments survive from a start with parallel spins.", "It has no gap, as the valence and conduction bands overlap, by at least 0.58 eV.", "With spin–orbit coupling it has no gap, as the valence and conduction bands overlap by at least 0.64 eV. Without it there is none, as they overlap by at least 0.58 eV. The two overlaps come from different k-points, so a change in them needn't all be the coupling's."]}, "run_times": {"relaxation_and_ground_state": ["r²SCAN single point, 3 runs (4 atoms): from 4 s (108 k-points, spin-polarised) to 16 s (432 k-points, spin-polarised, light settings) on 4 vCPUs, summing to 27 s.", "r²SCAN relaxation, 2 runs (4 atoms, 4 steps): 16 s (500 k-points) and 18 s (2,916 k-points) on 4 vCPUs.", "r²SCAN single point with band energies, 3 runs (4 atoms, 500 k-points): from 5 s (bands at 266 k-points) to 10 s (bands at 836 k-points) on 4 vCPUs, summing to 22 s.", "r²SCAN single point with density of states (4 atoms, 1,728 k-points): 14 s on 4 vCPUs (Intel Xeon 6975P-C).", "r²SCAN+SOC single point with density of states (4 atoms, 1,728 k-points): 27 s on 4 vCPUs (Intel Xeon 6975P-C).", "r²SCAN+SOC single point with band energies (4 atoms, 1,728 k-points, bands at 10 k-points): 17 s on 4 vCPUs (AMD EPYC 9R45).", "Together these used 9.4 vCPU-minutes."]}}